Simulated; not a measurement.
{"formula": "CaNiPtO4", "space_group": "Imma", "property": "magnetic ground state among collinear orders", "method": {"name": "r²SCAN+U (U = 2.4 eV on Ni)", "program": "dft", "known_error": "On oxides and halides with a U in our tests, it told rightly whether a magnet has a net moment or is an antiferromagnet in 158 of 184, missed measured ordered moments by 0.3 μB on average, and gave an order to 10 of 11 that really have none. Its competing phases and elements may have used one too. Put on one zero, their energies agreed within 0.13 meV per atom in nine of ten, but about one magnetic run in fifty ended in another state."}, "notes": ["The moments are spins alone, and a site's is that within a sphere whose radius is about 0.4 of its atom's shortest bond.", "A label such as O1 counts that element's sites, in the structure's order.", "The values with spin–orbit coupling rest on a further run, with no atom moved and the spins started along c. All the others leave it out.", "In our tests on oxides of divalent Mn or Ni, the gap in r²SCAN with a U was mostly too narrow, by up to 1.8 eV."], "caution": "Some of these results are doubtful; see the notes after them.", "values": {"magnetic_order": "antiferromagnetic", "kind_of_order_is_decided_in_this_method": true, "net_moment_μB_per_formula_unit": 0.0, "site_moments_μB": {"Ni": [1.69, -1.69], "O1": [0.08, -0.08], "O2": [0.04, -0.04]}, "with_spin_orbit": {"sizes_of_spin_moments_μB": {"Ni": 1.69}}, "without_it_on_the_same_k_points": {"sizes_of_spin_moments_μB": {"Ni": 1.69}}, "list_of_orders": [{"order": "the ground state's order (spins opposed in none of the Ni–Ni pairs at 3.05 Å, all at 5.54 Å and none at 6.23 Å)", "energy_meV_per_magnetic_atom": -1.5}, {"order": "spins opposed in none of the Ni–Ni pairs at 3.05 Å, half at 5.54 Å and all at 6.23 Å", "energy_meV_per_magnetic_atom": -0.9}, {"order": "spins opposed in half of the Ni–Ni pairs at 3.05 Å, half at 5.54 Å and all at 6.23 Å", "energy_meV_per_magnetic_atom": 0.0}, {"order": "parallel spins", "energy_meV_per_magnetic_atom": 0}, {"order": "spins opposed in all of the Ni–Ni pairs at 3.05 Å, none at 5.54 Å and none at 6.23 Å", "energy_meV_per_magnetic_atom": 3.4}]}, "structure": {"cell": {"a": 6.098, "b": 6.235, "c": 9.171}, "sites": [["Ca", "4e", 0, 0.25, 0.6374], ["Ni", "4c", 0.25, 0.25, 0.25], ["Pt", "4a", 0, 0, 0], ["O", "8h", 0, 0.0282, 0.2206], ["O", "8i", 0.2129, 0.25, 0.0159]], "relaxed_in": "r²SCAN+U (U = 2.4 eV on Ni)", "starting_structure": "a calculated one from the Alexandria database"}, "ground_state": {"method": "r²SCAN+U", "program": "dft", "energy_above_hull_meV_per_atom": 66}, "notes_on_the_results": {"notes": ["By their coarse meshes of k-points, the list's energies can be several meV off.", "Spins are parallel out to 3.05 Å, and opposed in all of the Ni–Ni pairs at 5.54 Å and in none at 6.10 Å. The spins form alternating (001) layers, 4.6 Å apart.", "This is the lowest state found from nine collinear starts. The list's distances and energies, per Ni, are from rougher runs with fewer k-points, on the structure relaxed from parallel spins. With the full k-points, and relaxed only where that promised a gain, this state lies 1.5 meV per Ni below parallel spins. Relaxing this order promised next to no gain, so its structure is the one to which the parallel start relaxed. The list leaves out further states, from +0.1 up."]}}